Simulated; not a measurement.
{"formula": "PdPt12Sn3", "space_group": "P4/mmm", "property": "electric field gradients and quadrupole couplings", "method": {"name": "r²SCAN", "program": "dft", "known_error": "In our tests on 74 crystals, 83 quadrupole couplings of various elements lay typically 10% from the measured ones, and within 25% four times in five, though small ones can be far off."}, "notes": ["Spin–orbit coupling is left out, which can move the gradients at and beside Pt and Sn. In our tests it moved some heavy elements' by next to nothing, and Bi's in Bi₂Se₃ by over half."], "caution": "Some of these results are doubtful; see the notes after them.", "structure": {"cell": {"a": 3.997, "c": 16.041}, "sites": [["Pd", "1a", 0, 0, 0], ["Pt", "1c", 0.5, 0.5, 0], ["Pt", "1d", 0.5, 0.5, 0.5], ["Pt", "2h", 0.5, 0.5, 0.2494], ["Pt", "4i", 0, 0.5, 0.1222], ["Pt", "4i", 0, 0.5, 0.3735], ["Sn", "1b", 0, 0, 0.5], ["Sn", "2g", 0, 0, 0.243]], "relaxed_in": "r²SCAN", "starting_structure": "a calculated one from the Alexandria database"}, "values": {"sites": null}, "ground_state": {"method": "r²SCAN", "program": "dft", "energy_above_hull_meV_per_atom": 28, "magnetic_order": "none"}, "notes_on_the_results": {"notes": ["The gradients are for atoms at rest. Vzz is the tensor's principal value of largest size, in 10²¹ V/m², and η its asymmetry. A site's number counts its element's sites in the structure's order. None is given as a value, since a gradient at Pt didn't settle.", "The gradient at Pt1 didn't settle, since its Vzz of about +0.20 changes by 0.25 on a coarser mesh of k-points.", "At Pt2, Vzz = −18.4 along c and η = 0.", "At Pt3, Vzz = −16.3 along c and η = 0.", "At Pt4, Vzz = −7.50 at right angles to c and η = 0.04.", "At Pt5, Vzz = −17.4 at right angles to c and η = 0.06.", "By Löwdin's projections, Pt2's d orbitals hold 9.07 electrons, and dxy + dx²−y² − (dxz + dyz)/2 − dz² is +0.01, with z along the axis of Vzz; Pt3's d orbitals hold 9.06 electrons, and dxy + dx²−y² − (dxz + dyz)/2 − dz² is +0.02, with z along the axis of Vzz; Pt5's d orbitals hold 9.06 electrons, and dxy + dx²−y² − (dxz + dyz)/2 − dz² is +0.03, with z along the axis of Vzz. These counts move charge from anions to cations, so they compare only between sites with like neighbours, and to about 0.03 electron. A positive imbalance makes Vzz more positive, but uneven p orbitals, which aren't counted, often outweigh it.", "Vzz at other sites: Pd −4.74, Sn1 +0.48, Sn2 −0.98.", "At another element's site that isn't called unsure, a coarser mesh of k-points may change the gradient by up to a quarter, or by 0.04 × 10²¹ V/m² where it is small."]}, "run_times": {"this_property": ["r²SCAN single point with electric field gradients (16 atoms, 726 k-points, 800 eV cutoff): 68 s on 16 vCPUs (Intel Xeon).", "r²SCAN single point with electric field gradients (16 atoms, 324 k-points, 800 eV cutoff): 2.5 min on 4 vCPUs (Intel Xeon).", "r²SCAN single point (16 atoms, 864 k-points): 45 s on 16 vCPUs (Intel Xeon).", "Together these used 40 vCPU-minutes."]}}